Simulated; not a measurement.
{"formula": "C15H13MnN2O4", "space_group": "P-1", "property": "electric field gradients and quadrupole couplings", "method": {"name": "r²SCAN+rVV10", "program": "dft", "known_error": "In our tests on 74 crystals, 83 quadrupole couplings of various elements lay typically 10% from the measured ones, and within 25% four times in five, though small ones can be far off."}, "notes": ["The gradients are for atoms at rest. Vzz is the tensor's principal value of largest size. A coupling is the size of eQVzz/h, for the isotope's tabulated quadrupole moment Q (Stone, IAEA, INDC(NDS)-0833, 2021). A site's number counts its element's sites in the structure's order.", "Our tests had no ²H, and no ¹⁴N in a molecule. Where water or a CH₃, NH₃ or NH₄ group turns, a measured coupling is an average, and can be far smaller.", "The remaining notes are on the crystal's structure and ground state.", "In a crystal of molecules, the gap in r²SCAN+rVV10 was typically 35 to 45% narrower than by G₀W₀ in our tests."], "caution": "Some of these results are doubtful; see the notes after them.", "structure": {"cell": {"a": 6.725, "b": 8.151, "c": 14.07, "alpha": 74.24, "beta": 82.62, "gamma": 68.54}, "sites": [["N", "2i", 0.0774, 0.3884, 0.3464], ["N", "2i", 0.3425, 0.4591, 0.2062], ["H", "2i", 0.0346, 0.7927, 0.7941], ["H", "2i", -0.0128, 0.4261, 0.1658], ["H", "2i", 0.0166, 0.8047, 0.5492], ["H", "2i", 0.1031, 0.5982, 0.9988], ["H", "2i", 0.0772, 0.831, 0.948], ["H", "2i", 0.0946, 0.2276, 0.9518], ["H", "2i", 0.0626, 0.8998, 0.199], ["H", "2i", 0.1474, 0.1574, 0.6867], ["H", "2i", 0.3174, 0.5848, 0.4808], ["H", "2i", 0.3894, 0.2498, 0.5519], ["H", "2i", 0.3358, 0.9414, 0.0686], ["H", "2i", 0.3859, 0.3351, 0.9739], ["H", "2i", 0.3924, 0.6388, 0.8809], ["Mn", "2i", 0.317, 0.2163, 0.2798], ["C", "2i", 0.0113, 0.2619, 0.0195], ["C", "2i", 0.0409, 0.5683, 0.3079], ["C", "2i", 0.0517, 0.6605, 0.5794], ["C", "2i", 0.0795, 0.2794, 0.1772], ["C", "2i", 0.1256, 0.2993, 0.6564], ["C", "2i", 0.1915, 0.6082, 0.2289], ["C", "2i", 0.1859, 0.7831, 0.18], ["C", "2i", 0.2214, 0.5355, 0.5415], ["C", "2i", 0.2597, 0.3512, 0.5807], ["C", "2i", 0.2463, 0.0232, 0.338], ["C", "2i", 0.3381, 0.8062, 0.1066], ["C", "2i", 0.4822, 0.8431, 0.6316], ["C", "2i", 0.4937, 0.9061, 0.7985], ["C", "2i", 0.4895, 0.4832, 0.1351], ["C", "2i", 0.5067, 0.3472, 0.9162], ["O", "2i", 0.1672, 0.2421, 0.0842], ["O", "2i", 0.1944, 0.8986, 0.3738], ["O", "2i", 0.3468, 0.8985, 0.5756], ["O", "2i", 0.369, 0.9841, 0.8503]], "relaxed_in": "r²SCAN+rVV10", "starting_structure": "a measured one from the Crystallography Open Database"}, "values": {"sites": {"N1": {"Vzz_1e21_V_per_m2": -5.67, "asymmetry": 0.07, "isotope": "14N", "quadrupole_coupling_size_MHz": 2.8, "highest_NQR_line_MHz": 2.15}, "N2": {"Vzz_1e21_V_per_m2": -5.75, "asymmetry": 0.08, "isotope": "14N", "quadrupole_coupling_size_MHz": 2.84, "highest_NQR_line_MHz": 2.19}, "H1": {"Vzz_1e21_V_per_m2": 2.64, "asymmetry": 0.1, "isotope": "2H", "quadrupole_coupling_size_MHz": 0.182, "highest_NQR_line_MHz": 0.142}, "H2": {"Vzz_1e21_V_per_m2": 2.62, "asymmetry": 0.1, "isotope": "2H", "quadrupole_coupling_size_MHz": 0.181, "highest_NQR_line_MHz": 0.14}, "H3": {"Vzz_1e21_V_per_m2": 2.83, "asymmetry": 0.08, "isotope": "2H", "quadrupole_coupling_size_MHz": 0.196, "highest_NQR_line_MHz": 0.151}, "H4": {"Vzz_1e21_V_per_m2": 2.63, "asymmetry": 0.07, "isotope": "2H", "quadrupole_coupling_size_MHz": 0.182, "highest_NQR_line_MHz": 0.14}, "H5": {"Vzz_1e21_V_per_m2": 2.63, "asymmetry": 0.08, "isotope": "2H", "quadrupole_coupling_size_MHz": 0.182, "highest_NQR_line_MHz": 0.14}, "H6": {"Vzz_1e21_V_per_m2": 2.73, "asymmetry": 0.08, "isotope": "2H", "quadrupole_coupling_size_MHz": 0.188, "highest_NQR_line_MHz": 0.145}, "H7": {"Vzz_1e21_V_per_m2": 2.91, "asymmetry": 0.07, "isotope": "2H", "quadrupole_coupling_size_MHz": 0.201, "highest_NQR_line_MHz": 0.155}, "H8": {"Vzz_1e21_V_per_m2": 2.93, "asymmetry": 0.07, "isotope": "2H", "quadrupole_coupling_size_MHz": 0.202, "highest_NQR_line_MHz": 0.156}, "H9": {"Vzz_1e21_V_per_m2": 2.89, "asymmetry": 0.05, "isotope": "2H", "quadrupole_coupling_size_MHz": 0.2, "highest_NQR_line_MHz": 0.152}, "H10": {"Vzz_1e21_V_per_m2": 2.84, "asymmetry": 0.05, "isotope": "2H", "quadrupole_coupling_size_MHz": 0.196, "highest_NQR_line_MHz": 0.149}, "H11": {"Vzz_1e21_V_per_m2": 2.81, "asymmetry": 0.04, "isotope": "2H", "quadrupole_coupling_size_MHz": 0.194, "highest_NQR_line_MHz": 0.148}, "H12": {"Vzz_1e21_V_per_m2": 2.68, "asymmetry": 0.05, "isotope": "2H", "quadrupole_coupling_size_MHz": 0.185, "highest_NQR_line_MHz": 0.141}, "H13": {"Vzz_1e21_V_per_m2": 2.85, "asymmetry": 0.09, "isotope": "2H", "quadrupole_coupling_size_MHz": 0.197, "highest_NQR_line_MHz": 0.152}, "Mn": {"Vzz_1e21_V_per_m2": -5.69, "asymmetry": 0.69, "Vzz_axis": "towards a neighbouring C", "isotope": "55Mn", "quadrupole_coupling_size_MHz": 45.4, "highest_NQR_line_MHz": 12.6}, "C1": {"Vzz_1e21_V_per_m2": 3.59, "asymmetry": 0.08}, "C2": {"Vzz_1e21_V_per_m2": -2.24, "asymmetry": 0.82}, "C3": {"Vzz_1e21_V_per_m2": 2.9, "asymmetry": 0.99}, "C4": {"Vzz_1e21_V_per_m2": 3.93, "asymmetry": 0.27}, "C5": {"Vzz_1e21_V_per_m2": 2.97, "asymmetry": 0.17}, "C6": {"Vzz_1e21_V_per_m2": -2.17, "asymmetry": 0.83}, "C7": {"Vzz_1e21_V_per_m2": 2.93, "asymmetry": 0.23}, "C8": {"Vzz_1e21_V_per_m2": 3.07, "asymmetry": 0.05}, "C9": {"Vzz_1e21_V_per_m2": 3.67, "asymmetry": 0.03}, "C10": {"Vzz_1e21_V_per_m2": -6.47, "asymmetry": 0.03}, "C11": {"Vzz_1e21_V_per_m2": 3.89, "asymmetry": 0.07}, "C12": {"Vzz_1e21_V_per_m2": -6.52, "asymmetry": 0.02}, "C13": {"Vzz_1e21_V_per_m2": -6.49, "asymmetry": 0.02}, "C14": {"Vzz_1e21_V_per_m2": -2.78, "asymmetry": 0.96}, "C15": {"Vzz_1e21_V_per_m2": 3.37, "asymmetry": 0.12}, "O1": {"Vzz_1e21_V_per_m2": -18.2, "asymmetry": 0.98, "isotope": "17O", "quadrupole_coupling_size_MHz": 11.3, "highest_NQR_line_MHz": 2.99}, "O2": {"Vzz_1e21_V_per_m2": -0.68, "asymmetry": 0.32, "isotope": "17O", "quadrupole_coupling_size_MHz": 0.423, "highest_NQR_line_MHz": 0.124}, "O3": {"Vzz_1e21_V_per_m2": 0.39, "asymmetry": 0.65, "isotope": "17O", "quadrupole_coupling_size_MHz": 0.241, "highest_NQR_line_MHz": 0.067}, "O4": {"Vzz_1e21_V_per_m2": -0.67, "asymmetry": 0.43, "isotope": "17O", "quadrupole_coupling_size_MHz": 0.414, "highest_NQR_line_MHz": 0.12}}}, "ground_state": {"method": "r²SCAN+rVV10", "program": "dft", "energy_above_hull_meV_per_atom": 277, "magnetic_order": "none"}, "notes_on_the_results": {"notes": ["By Löwdin's projections, Mn's d orbitals hold 5.89 electrons, and dxy + dx²−y² − (dxz + dyz)/2 − dz² is −0.16, with z along the axis of Vzz. These counts move charge from anions to cations, so they compare only between sites with like neighbours, and to about 0.03 electron. A positive imbalance makes Vzz more positive, but uneven p orbitals, which aren't counted, often outweigh it.", "Where the asymmetry is near 1, Vzz's sign and axis say little.", "The remaining notes are on the crystal's structure and ground state.", "Its volume ends 8% smaller than in the measured structure from which it began. The calculation leaves out thermal and zero-point expansion."]}, "run_times": {"this_property": ["r²SCAN+rVV10 single point with electric field gradients (70 atoms, 72 k-points): 81 s on 16 vCPUs (Intel Xeon).", "r²SCAN+rVV10 single point (70 atoms, 72 k-points): 1.8 min on 16 vCPUs (Intel Xeon).", "Together these used 51 vCPU-minutes."]}}